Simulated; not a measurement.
{"formula": "PdAsO4·H2O", "space_group": "C2/c", "property": "magnetic ground state among collinear orders", "method": {"name": "r²SCAN", "program": "dft", "known_error": "On insulators without a U in our tests, it told rightly whether a magnet has a net moment or is an antiferromagnet in 124 of 135, missed measured ordered moments by 0.4 μB on average, and gave an order to 9 of 22 that really have none. Its competing phases and elements may have used any of our builds. Put on one zero, their energies agreed within 0.13 meV per atom in nine of ten, but about one magnetic run in fifty ended in another state."}, "notes": ["The moments are spins alone, and a site's is that within a sphere whose radius is about 0.4 of its atom's shortest bond."], "caution": "Some of these results are doubtful; see the notes after them.", "values": {"magnetic_order": "antiferromagnetic", "kind_of_order_is_decided_in_this_method": true, "net_moment_μB_per_formula_unit": 0.0, "site_moments_μB": {"Pd": [0.56, -0.56]}, "list_of_orders": [{"order": "the ground state's order (spins opposed in all of the Pd–Pd pairs at 4.04 Å and all at 5.31 Å)", "energy_meV_per_magnetic_atom": -41}, {"order": "spins opposed in all of the Pd–Pd pairs at 4.04 Å and half at 5.31 Å", "energy_meV_per_magnetic_atom": -40}, {"order": "spins opposed in all of the Pd–Pd pairs at 4.04 Å and none at 5.31 Å", "energy_meV_per_magnetic_atom": -39}, {"order": "spins opposed in half of the Pd–Pd pairs at 4.04 Å and all at 5.31 Å", "energy_meV_per_magnetic_atom": -22}, {"order": "parallel spins", "energy_meV_per_magnetic_atom": 0}]}, "structure": {"cell": {"a": 7.042, "b": 7.891, "c": 7.551, "beta": 112.17}, "sites": [["Pd", "4c", 0.25, 0.25, 0], ["H", "8f", 0.0841, 0.0385, 0.7009], ["As", "4e", 0, 0.4264, 0.25], ["O", "4e", 0, 0.8869, 0.25], ["O", "8f", -0.0083, 0.3069, 0.4326], ["O", "8f", 0.2191, 0.4564, 0.8352]], "relaxed_in": "r²SCAN", "starting_structure": "a calculated one from the Open Quantum Materials Database"}, "ground_state": {"method": "r²SCAN", "program": "dft", "energy_above_hull_meV_per_atom": 10}, "notes_on_the_results": {"notes": ["By their coarse meshes of k-points, the list's energies can be several meV off.", "Spins are opposed in all of the Pd–Pd pairs at 4.08 Å and in all at 5.29 Å. The spins form alternating (100) layers, 3.3 Å apart.", "This is the lowest state found from nine collinear starts. The list's distances and energies, per Pd, are from rougher runs with fewer k-points, on the structure relaxed from parallel spins. With the two compared states relaxed and with the full k-points, this state lies 48 meV per Pd below parallel spins. The list leaves out further states, from −21 up.", "Without a U, the gap in r²SCAN of a compound with moments on an open d shell can be several times too narrow."]}}